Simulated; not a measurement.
{"formula": "TaNbO4", "space_group": "C2/m", "property": "surface energy and band edges", "of": {"face": "(1 0 0)", "termination": "O, with Nb at 0.27 Å beneath it as cut"}, "method": {"name": "r²SCAN on a slab, with HSE06 for the band edges that are marked so", "program": "dft", "known_error": "In our tests on ten faces, ionisation energies were on average 0.4 eV off in HSE06 and 0.8 in r²SCAN, and up to 1.1 and 1.7 too low (MgO), and seven faces' affinities 0.3 and 0.4 eV off on average, and up to 0.9 and 1.2; the surface energy is untested."}, "notes": ["The band edges given are the crystal's own.", "The surface stress is rough: in our test on one face of a metal, it went from 0.8 to 1.9 N/m with the mesh and the thickness.", "The cut breaks 7.5 Nb–O (2.06 Å) and 3.8 Nb–Nb (2.50 Å) bonds per nm², for the two new faces together.", "The slab is bare and stoichiometric. A learned potential (PET-OMat) chose its cut and starting positions, from which r²SCAN relaxed it, with its middle held. A reconstruction may have been missed.", "The values leave out spin–orbit coupling."], "caution": "Some of these results are doubtful; see the notes after them.", "values": {"surface_energy_J_per_m2": 1.31, "ionisation_energy_eV": 4.05, "electron_affinity_eV": 3.77, "ionisation_energy_hse06_eV": 4.54, "electron_affinity_hse06_eV": 3.7, "work_function_eV": 4.06, "gap_at_face_eV": 0.0, "tensile_surface_stress_averaged_over_directions_N_per_m": -0.3, "outer_atoms_move_out_from_slab_middle_A": {"O": -0.19}}, "structure": {"cell": {"a": 13.19, "b": 3.872, "c": 6.874, "beta": 112.17}, "sites": [["Ta", "4i", 0.1939, 0, 0.267], ["Nb", "4i", 0.088, 0, 0.6561], ["O", "4i", 0.0657, 0, 0.3334], ["O", "4i", 0.1378, 0, 0.9872], ["O", "4i", 0.2678, 0, 0.6558], ["O", "4i", 0.359, 0, 0.3294]], "relaxed_in": "r²SCAN", "starting_structure": "a calculated one from the Open Quantum Materials Database", "slab": {"atoms": 72, "thickness_A": 18.3, "surface_cell": {"a": 6.87, "b": 7.74, "gamma": 90.0}}}, "ground_state": {"method": "r²SCAN", "program": "dft", "energy_above_hull_meV_per_atom": 58, "magnetic_order": "none"}, "notes_on_the_results": {"notes": ["The face has states of its own at the Fermi level. Moments or a larger reconstruction could open a gap and lower the energy.", "HSE06 was run on a mesh that is coarse for a slab with no gap, so its band edges are less sure.", "The surface stress isn't converged with thickness: a thinner slab gives 0.0 N/m.", "The remaining notes are on the crystal's structure and ground state.", "In r²SCAN, a gap as narrow as this crystal's is often half the real one, or less."]}, "run_times": {"this_property": ["The learned potential PET-OMat, first guess at the structure, which DFT may not use (12 atoms): 7 s on 4 vCPUs (Intel Xeon).", "The learned potential PET-OMat, screening and relaxations of candidate slabs, 3 runs (at most 128 atoms): from 73 s (1 face) to 7.2 min (15 faces) on 16 vCPUs (Intel Xeon), summing to 9.8 min.", "r²SCAN relaxation in a fixed cell, 3 runs (cell with vacuum): from 3 s (24 atoms, 36 k-points, 8 steps) to 5 s (48 atoms, 30 k-points, 11 steps) on one H100 GPU, summing to 14 s.", "r²SCAN relaxation in a fixed cell (36 atoms, 16 k-points, cell with vacuum, 7 steps): 20 s on 16 vCPUs (AMD EPYC).", "r²SCAN single point, 2 runs (cell with vacuum): 3 s (24 atoms, 64 k-points) and 3 s (36 atoms, 25 k-points) on one H100 GPU.", "r²SCAN single point, 2 runs (12 atoms): 21 s (250 k-points) and 44 s (384 k-points) on 4 vCPUs.", "r²SCAN single point, 2 runs: 28 s (48 atoms, 56 k-points, cell with vacuum) and 35 s (24 atoms, 616 k-points) on 16 vCPUs (AMD EPYC).", "r²SCAN relaxation in a fixed cell, 3 runs (cell with vacuum): from 28 s (36 atoms, 36 k-points, 5 steps) to 2.6 min (72 atoms, 30 k-points, 11 steps) on 16 vCPUs (AMD EPYC), summing to 3.9 min.", "r²SCAN single point, 5 runs (cell with vacuum): from 11 s (36 atoms, 9 k-points) to 1.7 min (72 atoms, 56 k-points) on 16 vCPUs (AMD EPYC), summing to 3.1 min.", "r²SCAN single point (24 atoms, 15 k-points, cell with vacuum): 20 s on 4 vCPUs (AMD EPYC).", "r²SCAN single point with band energies, 2 runs (cell with vacuum): 38 s (36 atoms, 64 k-points, bands at 32 k-points) and 51 s (60 atoms, 25 k-points, bands at 20 k-points) on 16 vCPUs (AMD EPYC).", "r²SCAN single point with band energies, 2 runs (12 atoms, bands at 1 k-point): 9 s (135 k-points) and 11 s (108 k-points) on 4 vCPUs (AMD EPYC).", "HSE06 single point with band energies (12 atoms, 108 k-points, bands at 2 k-points): 20 s on 16 vCPUs (AMD EPYC).", "HSE06 single point (12 atoms, 108 k-points): 87 s on 16 vCPUs (Intel Xeon).", "HSE06 single point, 3 runs (cell with vacuum): from 42 s (24 atoms, 15 k-points) to 2.2 min (48 atoms, 9 k-points) on 16 vCPUs (AMD EPYC), summing to 3.9 min.", "Together these used 6.9 vCPU-hours and 20 s of an H100.", "These runs were for 3 cuts of its faces together."]}}